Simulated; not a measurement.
{"formula": "SrSn2Br6·5H2O", "space_group": "C2/c", "property": "refractive index and optical absorption", "method": {"name": "r²SCAN+rVV10 by independent particles, moved to HSE06's gap, without excitons, local fields, phonons or spin–orbit coupling", "program": "dft", "known_error": "In our tests on 54 crystals with direct gaps over 1.2 eV, it missed the refractive index measured below the gap by 3% on average, while Abbe numbers were about a quarter too high, and absorption near the edge was often only half the measured."}, "notes": ["Local fields would lower the index and the absorption most for light polarised perpendicular to its chains.", "If this is a halide perovskite, its gap with the coupling is far too narrow: in our tests by 0.5 eV with germanium, and in static cubic cells by 1.1 to 2.1 with tin and 1.5 with lead.", "Coordinates of k are in the reciprocal axes of the conventional cell.", "The remaining notes are on the crystal's structure and ground state.", "The gap in r²SCAN+rVV10 is typically 20 to 30% too narrow, by our tests."], "caution": "Some of these results are doubtful; see the notes after them.", "structure": {"cell": {"a": 14.972, "b": 12.216, "c": 9.267, "beta": 111.25}, "sites": [["Sr", "4e", 0, 0.017, 0.25], ["Sn", "8f", 0.1306, 0.39, 0.9599], ["O", "4e", 0, 0.2215, 0.25], ["O", "8f", 0.0709, 0.0877, 0.5512], ["O", "8f", 0.1766, 0.0807, 0.3184], ["H", "8f", 0.0515, 0.1642, 0.5468], ["H", "8f", 0.0543, 0.2702, 0.2678], ["H", "8f", 0.1405, 0.0926, 0.5851], ["H", "8f", 0.1943, 0.1566, 0.3126], ["H", "8f", 0.2183, 0.0395, 0.2793], ["Br", "8f", 0.0634, 0.3647, 0.5905], ["Br", "8f", 0.1409, 0.1656, 0.953], ["Br", "8f", 0.1924, 0.3673, 0.2866]], "relaxed_in": "r²SCAN+rVV10", "starting_structure": "a calculated one from the Materials Project"}, "values": {"refractive_index_at_long_wavelengths": 1.97, "electronic_permittivity": 3.88, "refractive_index_at_589_nm": 2.05, "refractive_index_at_589_nm_by_polarisation": {"along b": 2.03, "at 22° from c": 2.03, "at 43° from a": 2.08}, "birefringence_at_long_wavelengths": 0.046, "birefringence_at_589_nm": 0.049, "abbe_number": 17, "onset_of_direct_absorption_at_1_per_μm_eV": 4.13, "onset_above_band_gap_eV": 0.08, "onset_of_direct_absorption_at_10_per_μm_eV": 4.2, "direct_absorption_at_589_nm_per_μm": 0, "efficiency_of_an_ideal_solar_cell_0.5_μm_thick_by_direct_absorption_percent": 0.0}, "ground_state": {"method": "r²SCAN+rVV10", "program": "dft", "energy_above_hull_meV_per_atom": 8, "magnetic_order": "none"}, "notes_on_the_results": {"notes": ["Every transition is moved up by 0.50 eV, which makes the least direct gap 4.07 eV, as in HSE06. The band gap in HSE06 is 4.04 eV, and without phonons nothing is absorbed between the two.", "The transition across r²SCAN+rVV10's least direct gap, at the zone-boundary point k = (0.5, 0.5, −0.5), is forbidden or nearly so: its Kane energy 2|p|²/m is under 0.01 eV. The first transition at that point whose mean Kane energy is 1 eV or more lies 0.32 eV higher.", "The polarisations' onsets lie close together: their spread, from where one reaches 1 per μm to where all do, is 0.07 eV.", "Up to 11 eV, the mean ε₂, smoothed, has a peak of 6.7 at 5.5 eV.", "Spin–orbit coupling, which is left out, narrows the least direct gap by 0.08 eV, and may move the onsets by as much.", "The onsets share the error of HSE06's gap. In our tests on crystals other than halides to which it gave 4 to 6 eV, HSE06 missed 14 measured band gaps by 0.4 eV on average, nearly always too narrow, and 28 edges of absorption by as much, either way.", "The remaining notes are on the crystal's structure and ground state.", "Started from a learned potential's guess instead, DFT relaxes the crystal into another form, with space group C2/c and 16.40 Å³ per atom, which is 8 meV per atom lower.", "The crystal lies 8 meV per atom above another structure of this formula, one from the Materials Project in space group C2/c too but with its atoms arranged differently."]}, "run_times": {"this_property": ["HSE06 single point with band energies (48 atoms, 9 k-points, bands at 6 k-points): 51 s on 16 vCPUs (AMD EPYC).", "r²SCAN+rVV10 single point with independent-particle optics, 2 runs (48 atoms, 24 k-points): 32 s (1 k-point for the optics, 98 empty bands) and 14 min (170 empty bands) on 16 vCPUs (AMD EPYC).", "Together these used 4.2 vCPU-hours."]}}